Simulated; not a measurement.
{"formula": "ScHf2Pt2", "space_group": "P4/mbm", "property": "plasma frequency and Fermi velocity", "method": {"name": "r²SCAN", "program": "The DFT code and BoltzTraP2 26.3.1", "known_error": "In our tests on 28 metals, its plasma frequencies missed the measured ones by 13% in the median and were mostly too high, most of all in the magnets Fe and FeSn, at 1.7 and 2.6 times the measured."}, "notes": ["BoltzTraP2 interpolated the bands from 1755 irreducible k-points. The sums over the Fermi surface are at 300 K, without spin–orbit coupling. The plasma frequency is Drude's, unscreened. All electrons are taken to have one mean free path λ, which isn't calculated. Correlations that make electrons heavier are left out."], "structure": {"cell": {"a": 7.583, "c": 3.389}, "sites": [["Sc", "2a", 0, 0, 0], ["Hf", "4h", 0.1651, 0.6651, 0.5], ["Pt", "4g", 0.3662, 0.8662, 0]], "relaxed_in": "r²SCAN", "starting_structure": "a calculated one from the Alexandria database"}, "values": {"plasma_frequency_eV": 2.92, "rms_fermi_velocity_1e5_m_per_s": 2.84, "resistivity_times_mean_free_path_1e-16_ohm_m2": 17.9, "lowest_plasma_frequency_eV": 2.91, "highest_plasma_frequency_eV": 2.93, "resistivity_times_mean_free_path_along_best_axis_1e-16_ohm_m2": 17.5, "resistivity_times_mean_free_path_along_worst_axis_1e-16_ohm_m2": 18.8}, "ground_state": {"method": "r²SCAN", "program": "dft", "energy_above_hull_meV_per_atom": 105, "magnetic_order": "none"}, "notes_on_the_results": {"notes": ["The plasma frequency is 2.91 eV in the ab plane and 2.93 along c, with a root mean square of 2.92. On their own k-mesh, these sums have 0.79 states per eV and atom at the Fermi level.", "The resistivity times λ is 17.5 × 10⁻¹⁶ Ω m² in the ab plane and 18.8 along c, with a harmonic mean of 17.9."]}, "run_times": {"this_property": ["r²SCAN single point with band energies (10 atoms, 216 k-points, bands at 54 k-points): 70 s on 4 vCPUs (Intel Xeon).", "r²SCAN single point with band energies, 9 runs (10 atoms, 216 k-points): from 15 s (bands at 120 k-points) to 71 s (bands at 320 k-points) on 16 vCPUs, summing to 5.1 min.", "BoltzTraP2, band interpolation and Boltzmann transport, 5 runs (10 atoms, 9 bands): from 2 s (54 irreducible k-points) to 22 s (1,755 irreducible k-points) on 4 vCPUs (AMD EPYC), summing to 35 s.", "Together these used 88 vCPU-minutes."]}}